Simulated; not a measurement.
{"formula": "Ba4AuSb2", "space_group": "R-3m", "property": "optical response and colour of a metal", "method": {"name": "r²SCAN+rVV10", "program": "dft", "known_error": "In our tests on 21 metals, its reflectance near 633 nm missed the measured one by 4 percentage points in the median, but by 19 to 28 in copper, TiN and AuAl₂, and in an earlier test by 38 in VN."}, "notes": ["The spectrum is that of independent particles, without local fields or spin–orbit coupling. The free electrons' damping isn't calculated, but taken as 0.1 eV. The transitions between bands are smeared by 0.1 eV, and their lifetimes, which would smooth peaks and dips, are left out.", "A reflectance is a flat surface's at normal incidence, and the colour is that of its mirror reflection in daylight. They and ε are means over polarisations. The film is free-standing and has that mean ε, and the sunlight is AM1.5G. The sphere is far smaller than the wavelength, and a value for a range is a mean over photon energy.", "The lowest plasmon is taken as the first energy at which ε₁ rises through zero with an ε₂ under 2, or under 5 if that zero is sharp. The strongest peak of energy loss can lie far higher. Over 8 eV ε₁ often grazes zero, so the plasmon can be many eV wide, and another zero could have counted. Its energy hasn't been tested against measurement."], "values": {"unscreened_plasma_energy_of_free_electrons_eV": 1.83, "least_unscreened_plasma_energy_over_polarisations_eV": 1.77, "polarisation_of_plasmon_and_onset": "along c", "lowest_plasmon_eV": 9.2, "interband_onset_eV": null, "reflectance_percent": {"450 nm": 47, "550 nm": 38, "633 nm": 33, "650 nm": 33}, "permittivity_at_633_nm": {"ε1": 10, "ε2": 6.4}, "interband_ε2": {"0.5 eV": 8.0, "0.75 eV": 8.9, "1 eV": 5.7, "1.25 eV": 4.0, "1.5 eV": 2.7, "2 eV": 6.3, "3 eV": 13, "5 eV": 7.3}, "colour_CIELAB": {"L*": 68, "a*": -1, "b*": -11, "C*": 11}, "sunlight_absorbed_by_an_opaque_piece_percent": 66, "daylight_through_a_10_nm_film_percent": 38, "width_of_hyperbolic_range_eV": 0.0, "absorption_of_a_small_sphere_in_water_um2_per_um3": {"400 to 700 nm": 11, "700 to 1350 nm": 4.3}, "mean_interband_ε2_from_800_to_2500_nm": 5.8}, "structure": {"cell": {"a": 5.803, "c": 28.489}, "sites": [["Ba", "6c", 0, 0, 0.1214], ["Ba", "6c", 0, 0, 0.3712], ["Au", "3a", 0, 0, 0], ["Sb", "6c", 0, 0, 0.2464]], "relaxed_in": "r²SCAN+rVV10", "starting_structure": "a calculated one from the Alexandria database"}, "ground_state": {"method": "r²SCAN+rVV10", "program": "dft", "energy_above_hull_meV_per_atom": 50, "magnetic_order": "none"}, "notes_on_the_results": {"notes": ["The free electrons' plasma energy is 1.83 eV (1.8 across c and 2.0 along c). The plasmon is given for light polarised along c, where the crystal conducts best. That polarisation's ε₁ first rises through zero at 0.45 eV, but with an ε₂ of 13 that is too damped to count as a plasmon. The lowest zero that is sharp, or has little loss, is the plasmon at 9.20 eV.", "Up to 8 eV, the mean ε₂ of the transitions between bands has local peaks of 9.5 at 0.6 eV, 17 at 2.6 eV and 7.3 at 5.0 eV. For light polarised along c, the ε₂ of the transitions between bands is already over 1 at 0.3 eV, the lowest energy that is looked at, so no onset is given. A clear window, in which it stays under 1 just above the plasmon, is looked for only where the plasmon lies under 5 eV.", "Between 0.5 and 5 eV, a small sphere of it in water absorbs with its most prominent peak at 3.60 eV, where its cross-section for each volume is 57 μm² per μm³ and ε is −1.4 + 5.4i for the polarisation that absorbs most. The sphere's plasmon needs ε₁ near −3.5 and a small ε₂.", "From 3.86 eV to 3.95 eV, ε₁ is negative for one polarisation and positive for another, and that is the widest of several such stretches. But to count as hyperbolic it has to be larger in size than ε₂ in both, and no such range is 0.05 eV wide. Within that stretch it comes nearest at 3.92 eV, where ε is 0.52 + 5.1i across c and −0.12 + 5.2i along c."]}, "run_times": {"this_property": ["r²SCAN+rVV10 single point with independent-particle optics (7 atoms, 256 k-points, 138 bands, k·p interpolation between the k-points): 93 s on 4 vCPUs (AMD EPYC)."]}}